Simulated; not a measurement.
{"formula": "LiCa3OsO6", "space_group": "R-3c", "property": "relaxed structure and ground state", "method": {"name": "r²SCAN0", "program": "dft", "in_general": "The crystal is relaxed with density functional theory in a plane-wave PAW code, using r²SCAN0, a hybrid of r²SCAN with a quarter of exact exchange, with spin. DFT starts from a learned potential's guess (PET-MAD or PET-OMat) where that lies near the starting structure, and from the starting structure too where the guess goes far. A few collinear magnetic orders are tried wherever a moment survives, and the relaxation keeps the starting symmetry unless such an order lowers it. All this is at 0 K, for perfectly ordered crystals, without zero-point energy, spin–orbit coupling, a Hubbard U or long-range dispersion forces. Here r²SCAN relaxes each crystal first and searches its magnetic orders. r²SCAN0 then relaxes it again on a coarser k-mesh, and its energy is corrected to the usual mesh by the change that r²SCAN shows between the two. In HSE06, where we tested it, that leaves an error of about 2 meV per atom in an insulator, and up to 20 in a metal. Where both functionals give a crystal no moments and a gap of over 0.15 eV, and r²SCAN shows that the coarser mesh displaces its structure, that is corrected in the same way."}, "values": {"volume_Å3_per_atom": 11.92, "density_g_per_cm3": 5.24, "formation_energy_eV_per_atom": -2.532, "band_gap_eV": 3.99, "least_direct_gap_eV": 3.99, "magnetic_order": "antiferromagnetic", "net_spin_moment_μB_per_formula_unit": 0.0, "largest_atomic_spin_moment_μB": 1.42}, "structure": {"cell": {"a": 9.219, "c": 10.687}, "sites": [["Li", "6a", 0, 0, 0.25], ["Ca", "18e", 0.3536, 0, 0.25], ["Os", "6b", 0, 0, 0], ["O", "36f", 0.0286, 0.1838, 0.3942]], "relaxed_in": "r²SCAN0", "starting_structure": "a measured one from the Crystallography Open Database", "before_relaxation": {"space_group": "R-3c", "cell": {"a": 9.274, "c": 10.78}, "sites": [["Li", "6a", 0, 0, 0.25], ["Ca", "18e", 0.3543, 0, 0.25], ["Os", "6b", 0, 0, 0], ["O", "36f", 0.0277, 0.1835, 0.3943]]}}, "measured": ["Measured at 290 K: a = 9.274 Å and c = 10.780 Å (Shi et al., Journal of the American Chemical Society, 2010; COD 4102563). The relaxed volume is 2.0% smaller. In the measured cell, the relaxed fractional coordinates put every atom within 0.01 Å of its measured place."], "notes_on_the_results": {"notes": ["Relaxed LiCa₃OsO₆: space group R-3c, 22 atoms in the primitive cell, 11.92 Å³ per atom, 5.24 g/cm³", "Neighbours: Li has 6 O at 2.21 Å [distorted LiO₆ trigonal prism]. Ca has 8 O at 2.30 to 2.74 Å. Os has 6 O at 1.94 Å [OsO₆ octahedron]. O has 1 Os at 1.94 Å, 1 Li at 2.21 Å and 4 Ca at 2.30 to 2.74 Å. The shortest Li–Os distance is 2.67 Å, Ca–Os 3.11 Å, Li–Ca 3.26 Å and Ca–Ca 3.48 Å.", "Formation energy: −2.532 eV per atom, from bcc Li (space group Im-3m), fcc Ca (space group Fm-3m), hcp Os (space group P6_3/mmc) and O₂ molecules.", "Magnetism: antiferromagnetic, with no net moment. Spins are opposed in all of the Os–Os pairs at 5.34 Å and in all at 5.61 Å. The spins form alternating (101) layers, 3.2 Å apart. The moments within atomic spheres, whose radii are about 0.4 of each atom's shortest bond and so grow with it, are Os ±1.42, O ±0.10 μB. r²SCAN searched the magnetic orders from seven collinear starts, and its best with opposed spins was then relaxed in r²SCAN0, as were parallel spins. In r²SCAN0 it lies 23 meV per Os below them. In r²SCAN itself, the best order with opposed spins lies 50 meV per Os below parallel spins.", "r²SCAN had relaxed the crystal to 12.08 Å³ per atom.", "Band gap (r²SCAN0): 3.99 eV, direct, at the zone-boundary point k = (0.5, 0, 0.5). On this structure r²SCAN's gap is 1.46 eV, and direct. Here k is in the reciprocal axes of the conventional cell."]}, "run_times": {"this_calculation": ["The learned potential PET-MAD, first guess at the structure, which DFT may not use (22 atoms): 15 s on 4 vCPUs (Intel Xeon).", "r²SCAN single point, 10 runs: from 5 s (22 atoms, 54 k-points, light settings) to 65 s (44 atoms, 32 k-points, spin-polarised, light settings) on 4 vCPUs, summing to 3.1 min.", "r²SCAN single point, 6 runs (spin-polarised): from 9 s (44 atoms, 3×3×3 k-mesh, light settings) to 21 s (22 atoms, 175 k-points) on 16 vCPUs, summing to 85 s.", "r²SCAN relaxation (22 atoms, 108 k-points, spin-polarised, 6 steps): 13 s on 16 vCPUs (AMD EPYC).", "r²SCAN0 single point, 3 runs (22 atoms, spin-polarised): from 38 s (3×3×3 k-mesh) to 76 s (32 k-points) on 16 vCPUs (Intel Xeon), summing to 2.5 min.", "PBEsol+U single point, 2 runs (22 atoms, 3×3×3 k-mesh, spin-polarised): 6 to 12 s each on 4 vCPUs (Intel Xeon).", "r²SCAN0 single point, 2 runs (22 atoms, 3×3×3 k-mesh, spin-polarised): 50 s to 3.0 min each on 16 vCPUs.", "r²SCAN0 relaxation, 2 runs (22 atoms, 3×3×3 k-mesh, spin-polarised, 5 steps): 1.9 to 3.2 min each on 16 vCPUs (Intel Xeon).", "r²SCAN single point with band energies, 2 runs (22 atoms, 175 k-points, spin-polarised): 19 s (bands at 47 k-points) and 21 s (bands at 14 k-points) on 16 vCPUs.", "Together these used 3.9 vCPU-hours."]}}